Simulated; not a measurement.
{"formula": "BiP2O7", "space_group": "P2_1/c", "property": "band gap", "method": {"name": "HSE06, without phonons or spin–orbit coupling, but for the values that name the coupling", "program": "dft", "known_error": "In our tests HSE06 closed several narrow gaps, of up to 0.3 eV, and an optical one of 0.75 eV. A zero can also be false where the real crystal has a lower symmetry."}, "notes": ["The calculation keeps the crystal's symmetry, so it could miss a gap that needs orbitals or charges to order, or atoms to pair."], "caution": "The crystal's structure or ground state is in some doubt; see the notes after the results.", "structure": {"cell": {"a": 7.185, "b": 8.602, "c": 10.017, "beta": 107.56}, "sites": [["Bi", "4e", 0.2192, 0.2346, 0.0065], ["P", "4e", 0.038, 0.5819, 0.2951], ["P", "4e", 0.4238, 0.0255, 0.7899], ["O", "4e", -0.008, 0.7243, 0.3695], ["O", "4e", 0.0101, 0.0707, 0.8631], ["O", "4e", 0.0746, 0.0774, 0.3609], ["O", "4e", 0.2651, 0.5978, 0.3083], ["O", "4e", 0.3843, 0.0625, 0.1674], ["O", "4e", 0.3778, 0.0671, 0.635], ["O", "4e", 0.4224, 0.1656, 0.8823]], "relaxed_in": "r²SCAN", "starting_structure": "a calculated one from the Materials Project"}, "values": {"band_gap_eV": 0.0, "band_gap_with_spin_orbit_eV": 0.0}, "ground_state": {"method": "r²SCAN", "program": "dft", "energy_above_hull_meV_per_atom": 116, "band_gap_eV": 0.0, "band_gap_with_spin_orbit_eV": 0.0, "magnetic_order": "none"}, "notes_on_the_results": {"notes": ["The valence and conduction bands overlap, by at least 0.07 eV.", "When HSE06 is made self-consistent with spin–orbit coupling, any gap is still under 0.05 eV.", "The remaining notes are on the crystal's structure and ground state.", "Another structure of this formula, one from the Materials Project in space group P2_1, lies 7 meV per atom below the crystal.", "The ground state's bands, in r²SCAN, touch or overlap only slightly, and that functional can close a real gap."]}, "run_times": {"this_property": ["HSE06 single point with band energies (40 atoms, 24 k-points, bands at 8 k-points): 54 s on 32 vCPUs (AMD EPYC).", "HSE06+SOC single point with band energies (40 atoms, 24 k-points, bands at 2 k-points): 18 min on 8 vCPUs (AMD EPYC).", "Together these used 2.9 vCPU-hours."]}}